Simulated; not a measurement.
{"formula": "Fe2Pt", "space_group": "I4_1/amd", "property": "relaxed structure and formation energy", "method": {"name": "r²SCAN", "program": "dft", "known_error": "On magnetic metals in our tests, it missed measured formation enthalpies by 0.08 eV per atom and volumes by 2% on average. Its competing phases and elements may have used any of our builds. Put on one zero, their energies agreed within 0.13 meV per atom in nine of ten, but about one magnetic run in fifty ended in another state."}, "notes": ["A learned potential took the relaxation's first steps, and DFT finished it. No distortion of lower symmetry was looked for, except any that an order of spins or orbitals brings, so the crystal may be unstable against one.", "The values with spin–orbit coupling rest on a further run, with no atom moved and the spins started along c. All the others leave it out.", "The hull is built from a list of measured and predicted phases of these elements, in the same method. Most of those were relaxed by a learned potential and then loosely by DFT, which in a few left the potential's cell as it was.", "In our tests the cohesive energies of 22 transition metals missed by 0.4 eV per atom on average, and a compound carries its elements' errors in proportion.", "The states at the Fermi level are averaged over about 0.1 eV.", "A label such as Fe1 counts that element's sites, in the structure's order.", "The formation energy is relative to ferromagnetic bcc Fe and fcc Pt.", "r²SCAN puts the magnetic metals Cr, Fe and Co too low in energy beside many of their compounds, so one that has been made can seem unstable, most of all where that element is among its competing phases. In our tests, the formation energies of CoSb, Co₂P, Zr₂Co, HfCo₂, FeGe, FeSi and Cr₃Si lay about 0.1 to 0.2 eV per atom above measured ones, but those of Pt's alloys with Cr or Fe (CrPt₃, FePt, FePt₃ and Fe₃Pt) lay about as far below.", "r²SCAN can give a metal moments that are too large, or that the real one lacks, and can choose the wrong order."], "caution": "Some of these results are doubtful; see the notes after them.", "values": {"formation_energy_eV_per_atom": -0.218, "energy_above_hull_meV_per_atom": 34, "cohesive_energy_eV_per_atom": 5.22, "band_gap_eV": 0.0, "states_at_fermi_level_per_eV_per_atom": 0.64, "unenhanced_sommerfeld_coefficient_mJ_per_K2_per_mol_of_atoms": 1.51, "density_g_per_cm3": 12.69, "volume_Å3_per_atom": 13.38, "magnetic_order": "ferromagnetic", "kind_of_order_is_decided_in_this_method": true, "net_moment_μB_per_formula_unit": 6.37, "formation_energy_with_spin_orbit_eV_per_atom": -0.211, "band_gap_with_spin_orbit_eV": 0.0, "states_at_fermi_level_with_spin_orbit_per_eV_per_atom": 0.64, "dimensions_of_bonding": 3, "is_polar": false, "nearest_neighbours_Å": {"Fe–Fe": 2.63, "Fe–Pt": 2.63}, "neighbours": {"Fe1": "8 Fe (4 at 2.63, 2 at 2.69 and 2 at 2.72 Å) and 4 Pt (2 at 2.64 and 2 at 2.67 Å) [cuboctahedron]", "Fe2": "6 Pt (4 at 2.63 and 2 at 2.70 Å) and 6 Fe (2 at 2.64, 2 at 2.69 and 2 at 2.72 Å) [cuboctahedron]", "Pt": "10 Fe at 2.63 to 2.70 Å and 2 Pt at 2.76 Å [cuboctahedron]"}, "lowest_mixture_of_other_formulas": [{"formula": "Fe3Pt", "space_group": "Pm-3n", "share_of_atoms": 0.667, "formation_energy_eV_per_atom": -0.207, "structure_is_from": "Alexandria"}, {"formula": "FePt", "space_group": "P4/mmm", "share_of_atoms": 0.333, "formation_energy_eV_per_atom": -0.341, "structure_is_from": "the Materials Project"}], "energy_above_that_mixture_meV_per_atom": 34}, "structure": {"origin_choice": 2, "cell": {"a": 3.714, "c": 23.268}, "sites": [["Fe", "8e", 0, 0.25, 0.1241], ["Fe", "8e", 0, 0.25, 0.7903], ["Pt", "8e", 0, 0.25, 0.2937]], "relaxed_in": "r²SCAN", "before_relaxation": {"source": "a calculated one from the Alexandria database", "space_group": "I4_1/amd", "origin_choice": 2, "cell": {"a": 3.745, "c": 23.05}, "sites": [["Fe", "8e", 0, 0.25, 0.1242], ["Fe", "8e", 0, 0.25, 0.7914], ["Pt", "8e", 0, 0.25, 0.2936]]}}, "notes_on_the_results": {"notes": ["In a separate calculation of its elastic constants at 0 K, a strain lowered the structure's energy, so it came out mechanically unstable. These values are for it undistorted.", "The Fe₃Pt in the mixture lies 52 meV per atom below a measured form, which is in space group Pm-3m (COD 1523353).", "Learned potentials relaxed some other structures of this formula and put them higher, and DFT didn't calculate them. The nearest is in space group P-3m1, and is estimated to lie about 110 meV per atom higher.", "The relaxed crystal is itself among the listed phases, one from Alexandria."]}, "run_times": {"relaxation_and_ground_state": ["The learned potential PET-OMat, first guess at the structure, which DFT may not use (12 atoms): 10 s on 4 vCPUs (AMD EPYC).", "r²SCAN single point, 13 runs: from 7 s (12 atoms, 72 k-points, spin-polarised) to 2.1 min (48 atoms, 64 k-points, spin-polarised, light settings) on 4 vCPUs, summing to 6.2 min.", "r²SCAN single point, 6 runs (spin-polarised): from 12 s (12 atoms, 675 k-points) to 24 s (24 atoms, 100 k-points, light settings) on 16 vCPUs (AMD EPYC), summing to 2.0 min.", "r²SCAN relaxation, 2 runs (spin-polarised): 17 s (12 atoms, 256 k-points, 7 steps) and 91 s (24 atoms, 128 k-points, 12 steps) on 16 vCPUs (AMD EPYC).", "r²SCAN relaxation (12 atoms, 256 k-points, spin-polarised, 6 steps): 64 s on 4 vCPUs (Intel Xeon 6975P-C).", "r²SCAN single point (12 atoms, 200 k-points, spin-polarised, light settings): 30 s on 4 vCPUs (AMD EPYC).", "r²SCAN single point with band energies (12 atoms, 675 k-points, bands at 152 k-points, spin-polarised): 16 s on 16 vCPUs (AMD EPYC).", "r²SCAN single point with density of states (12 atoms, 144 k-points, 1,152-point k-mesh for the density of states, spin-polarised): 73 s on 4 vCPUs (Intel Xeon Platinum 8175M).", "r²SCAN+SOC single point with density of states (12 atoms, 144 k-points, 1,152-point k-mesh for the density of states): 14 s on one H100 GPU.", "Together these used 1.7 vCPU-hours and 14 s of an H100."]}}